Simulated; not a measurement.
{"material": "amorphous SiO₂/largely crystalline HfO₂ with an oxide layer of 75% Dy and 25% B", "family": "dipole layers between amorphous silica and largely crystalline hafnia", "design": {"dopant": "Dy", "codopant": "B", "share": 25}, "added_cations_1e14_per_cm2": {"B": 1.81, "Dy": 5.44}, "method": "Learned potentials made this structure. NEP89 quenched the two films, and PET-MAD relaxed them, and then, with every mass set to 25 u, melted the middle of the stack at 5000 K, held it at 3200 K for 4.5 ps, cooled it to 1400 K in 9 ps and then to 100 K, and relaxed it. r²SCAN in our DFT code at 500 eV (PAW, Γ point, dipole correction) then relaxed it for up to 12 steps, towards 0.12 eV/Å. Atoms tagged 0 stayed where the potentials put them, and those tagged 2 moved as one body. The undoped stacks' and crystalline oxides' values were calculated beforehand in our DFT code, with the same PAW files. A threshold shift is the vacuum step of a blank, which is the same stack with a layer of HfO₂, less this stack's. The learned potential is poor for open 4f shells, so it melted Y in place of Dy, and only the DFT relaxation tells the two apart. There Dy is trivalent, with its 4f electrons held in the core, so their levels are left out of the gap.", "check_against_measurements": "This method missed its check: for six elements, differences between mean shifts were 0.32 V off, where 0.25 was allowed and predicting no change gives 0.44. That supports a large change's direction, and not its size. The other quantities are unchecked. No measured shift was compared for B. Measured with Dy alone, in other stacks: about −0.25 V from a 1 nm cap, of which an unknown share reached the interface (Van Elshocht et al., Journal of Vacuum Science and Technology B 27, 209, 2009).", "limits": "There is no silicon channel, gate metal or fixed charge, and the layer was put at the interface by hand. The potentials have no explicit long-range electrostatics. PET-MAD's energies favour large dipoles more than r²SCAN's do, so it probably exaggerates differences between layers. The slab's free faces can set its gap. The melt's height is fixed by an assumed volume for each oxide, which the added thickness mostly repeats.", "note": "This is one small glass. Its step scatters from glass to glass by 0.6 to 1.2 V, depending on the layer, so only the mean of many is a prediction. A state's shares are as our DFT code divides it among the atoms, and another division would give other shares.", "caution": "Some of these results are doubtful; see the notes after them.", "zero_of_the_shifts": "The blank only adds HfO₂ to HfO₂, which should shift nothing, yet its vacuum step lies 0.26 ± 0.05 V from that of the stack with no layer, for an unknown cause. So the zero of these shifts is unsure by about that much, and those from the blank were mostly more negative than the measured ones. This layer's mean shift is negative from the blank and positive from the stack with no layer, so the calculation doesn't show which way it moves a threshold.", "threshold_shift_of_all_cells_V": {"mean": -0.259, "standard_error": 0.069, "cells": 128, "mean_from_the_stack_with_no_layer": 0.006}, "r2SCAN": {"vacuum_step_hafnia_less_silica_eV": -0.735, "slab_gap_eV": 4.09, "highest_filled_state_shares": {"O": 0.92, "Si": 0.0, "Hf": 0.03, "B": 0.01, "Dy": 0.03}, "lowest_empty_state_shares": {"O": 0.45, "Si": 0.03, "Hf": 0.48, "B": 0.02, "Dy": 0.03}, "threshold_shift_V": -0.531, "largest_force_left_eV_per_angstrom": 0.058, "dopants": {"B": {"effective_coordination_number": 2.94, "oxygen_bond_angstrom": 1.383, "share_of_its_oxygens_on_Si": 0.0, "share_of_its_oxygens_on_Hf": 0.67}, "Dy": {"effective_coordination_number": 5.58, "oxygen_bond_angstrom": 2.282, "share_of_its_oxygens_on_Si": 0.46, "share_of_its_oxygens_on_Hf": 0.58}}, "Si_O_Si_bridges": 42, "oxygens_on_one_Si": 11, "O_O_bonds": 0}, "structure_from_the_learned_potentials": {"cell_angstrom": [10.5, 10.5, 29.0], "elements": "O O Si O O O O O O Si Si O Si Si Si O O O Si O O O Si O O O Si Si O O Si O O O Si O Si O O Si O O O O O Si O Si O Si Si O O Si Si Si O O O O O Si O O O O Si Si O O O O Hf O O Hf Hf O O Hf O O O Hf O O O O O O O O O Hf O O O Hf Hf O O Hf O Hf O O Hf O Hf O Hf O O O Hf O Hf Hf O O O O O Hf Hf O Hf Hf Hf Hf O O O O O O Hf O O O O Hf O O O O O B O Dy O Dy O O Dy O O Dy O O B O Dy Dy", "tags": "01111011100000101111101111100001011011100010001001100011011011101101010121122121111122211211222211222111122221212111122222112112111111221122222211111111111111111111", "positions_angstrom": [[4.499, 5.243, 8.003], [1.759, 2.635, 9.878], [5.853, 2.419, 13.493], [0.392, 7.738, 18.22], [2.606, 8.134, 11.714], [5.368, 9.921, 7.832], [7.679, 2.526, 10.827], [9.508, 0.567, 10.608], [9.393, 5.825, 10.847], [0.792, 3.009, 8.653], [7.914, 2.068, 6.379], [8.447, 5.785, 8.512], [2.76, 0.124, 5.638], [0.438, 2.083, 5.868], [8.603, 6.764, 9.783], [2.792, 8.955, 5.225], [6.925, 7.072, 12.863], [9.346, 8.257, 9.684], [10.123, 4.822, 11.872], [7.095, 7.112, 10.249], [10.498, 8.959, 11.878], [0.823, 3.657, 5.484], [3.902, 8.162, 10.737], [5.794, 1.321, 9.775], [7.822, 9.276, 11.514], [9.769, 3.155, 11.881], [1.739, 1.416, 13.479], [3.788, 9.513, 8.026], [1.086, 4.467, 7.934], [6.609, 2.054, 5.374], [2.963, 7.455, 6.056], [4.27, 6.67, 10.15], [4.731, 3.863, 5.748], [5.327, 2.55, 11.987], [4.54, 5.145, 9.638], [4.02, 1.155, 5.22], [2.214, 3.553, 11.158], [1.192, 4.776, 11.476], [5.254, 8.612, 11.526], [8.201, 5.135, 7.055], [9.337, 1.757, 5.626], [6.716, 5.608, 6.486], [0.182, 1.582, 13.926], [8.079, 3.522, 7.083], [2.84, 0.066, 7.258], [6.01, 0.874, 8.248], [5.873, 4.186, 9.926], [5.057, 2.26, 5.906], [9.622, 5.495, 6.285], [9.224, 2.186, 10.632], [6.117, 2.711, 10.569], [3.342, 8.028, 7.533], [1.396, 0.926, 5.178], [5.08, 5.308, 6.473], [1.486, 8.942, 12.594], [6.772, 8.002, 11.585], [7.493, 1.018, 7.569], [1.958, 10.495, 12.699], [9.95, 4.21, 15.951], [1.676, 6.366, 6.073], [3.512, 4.271, 10.545], [7.958, 9.923, 15.635], [9.802, 2.929, 9.325], [4.261, 6.503, 5.675], [3.575, 9.317, 9.626], [9.73, 5.227, 13.369], [0.707, 5.04, 6.422], [9.307, 9.428, 10.885], [0.707, 1.94, 7.45], [2.321, 2.599, 12.474], [5.08, 1.998, 7.519], [7.528, 10.196, 18.4], [9.153, 4.694, 22.283], [9.214, 10.23, 20.212], [7.517, 7.572, 17.923], [3.901, 2.107, 23.388], [7.401, 2.108, 23.39], [7.648, 6.507, 15.769], [5.65, 6.056, 23.763], [2.087, 8.92, 18.422], [2.225, 10.223, 20.091], [5.74, 4.95, 20.111], [0.495, 4.932, 18.348], [9.253, 8.961, 18.555], [0.397, 8.831, 22.007], [9.154, 3.252, 23.812], [3.901, 8.83, 22.004], [3.947, 4.872, 18.18], [3.382, 7.495, 17.65], [3.905, 6.108, 21.805], [5.572, 7.483, 19.553], [0.797, 6.223, 15.667], [7.396, 8.829, 22.005], [9.146, 9.943, 22.29], [7.399, 6.11, 21.805], [9.147, 0.808, 23.762], [2.22, 4.959, 20.122], [0.428, 6.336, 19.722], [5.649, 9.946, 22.293], [7.406, 3.58, 21.996], [2.15, 3.25, 23.806], [0.438, 1.184, 19.698], [4.064, 10.116, 18.108], [3.892, 1.063, 19.663], [8.997, 4.981, 20.072], [0.402, 6.111, 21.803], [5.654, 4.696, 22.281], [5.65, 0.811, 23.769], [0.398, 7.353, 23.393], [0.524, 2.238, 17.808], [3.9, 7.354, 23.393], [6.371, 9.572, 16.246], [9.145, 8.498, 23.817], [5.203, 1.371, 14.411], [5.555, 3.592, 18.542], [9.08, 7.494, 19.968], [7.418, 6.31, 19.754], [0.4, 2.107, 23.387], [2.149, 6.054, 23.759], [3.904, 3.578, 21.995], [2.15, 0.808, 23.76], [0.397, 0.859, 21.804], [5.654, 10.208, 20.11], [7.456, 1.213, 19.729], [7.396, 7.354, 23.394], [1.848, 4.157, 16.284], [2.176, 3.709, 18.223], [2.149, 9.942, 22.288], [2.71, 7.455, 15.568], [3.809, 6.325, 19.571], [9.212, 2.232, 19.813], [5.587, 2.245, 20.03], [2.193, 2.256, 19.795], [4.017, 2.333, 17.962], [3.907, 0.859, 21.806], [2.149, 8.497, 23.816], [5.839, 9.11, 18.367], [7.233, 2.567, 18.114], [7.397, 0.86, 21.806], [0.402, 3.58, 21.993], [5.646, 8.501, 23.822], [2.153, 4.694, 22.281], [9.15, 6.056, 23.761], [5.652, 3.254, 23.808], [4.173, 6.333, 15.078], [7.978, 8.961, 14.338], [2.375, 1.308, 14.965], [7.475, 6.429, 17.08], [7.265, 5.269, 17.846], [0.402, 0.574, 16.141], [0.358, 10.256, 18.284], [4.014, 0.185, 15.826], [7.042, 3.34, 13.874], [1.196, 8.158, 13.987], [9.136, 3.068, 14.272], [9.254, 9.227, 16.458], [8.522, 0.965, 15.506], [9.208, 3.682, 18.115], [4.01, 8.856, 14.794], [2.195, 7.49, 19.959], [0.725, 4.872, 15.992], [1.997, 9.476, 16.435], [9.516, 7.222, 14.535], [5.864, 7.644, 14.642]]}, "structure_after_r2SCAN": {"cell_angstrom": [10.5, 10.5, 29.0], "elements": "O O Si O O O O O O Si Si O Si Si Si O O O Si O O O Si O O O Si Si O O Si O O O Si O Si O O Si O O O O O Si O Si O Si Si O O Si Si Si O O O O O Si O O O O Si Si O O O O Hf O O Hf Hf O O Hf O O O Hf O O O O O O O O O Hf O O O Hf Hf O O Hf O Hf O O Hf O Hf O Hf O O O Hf O Hf Hf O O O O O Hf Hf O Hf Hf Hf Hf O O O O O O Hf O O O O Hf O O O O O B O Dy O Dy O O Dy O O Dy O O B O Dy Dy", "tags": "01111011100000101111101111100001011011100010001001100011011011101101010121122121111122211211222211222111122221212111122222112112111111221122222211111111111111111111", "positions_angstrom": [[4.499, 5.243, 8.003], [1.841, 2.636, 9.813], [6.216, 2.579, 13.498], [1.001, 7.853, 18.232], [2.792, 8.108, 11.729], [5.368, 9.921, 7.832], [7.784, 2.426, 10.829], [9.705, 0.541, 10.676], [9.446, 5.742, 10.843], [0.792, 3.009, 8.653], [7.914, 2.068, 6.379], [8.447, 5.785, 8.512], [2.76, 0.124, 5.638], [0.438, 2.083, 5.868], [8.703, 6.739, 9.797], [2.792, 8.955, 5.225], [6.969, 7.176, 12.838], [9.519, 8.204, 9.757], [10.258, 4.802, 11.862], [7.214, 7.156, 10.246], [10.696, 8.922, 11.95], [0.823, 3.657, 5.484], [4.042, 8.185, 10.7], [5.82, 1.361, 9.774], [7.994, 9.3, 11.534], [9.883, 3.137, 11.934], [2.09, 1.439, 13.416], [3.788, 9.513, 8.026], [1.086, 4.467, 7.934], [6.609, 2.054, 5.374], [2.963, 7.455, 6.056], [4.43, 6.689, 10.141], [4.731, 3.863, 5.748], [5.546, 2.67, 12.05], [4.667, 5.161, 9.623], [4.02, 1.155, 5.22], [2.351, 3.546, 11.076], [1.299, 4.744, 11.381], [5.408, 8.745, 11.369], [8.201, 5.135, 7.055], [9.337, 1.757, 5.626], [6.716, 5.608, 6.486], [0.591, 1.668, 13.983], [8.079, 3.522, 7.083], [2.84, 0.066, 7.258], [6.01, 0.874, 8.248], [6.01, 4.2, 9.89], [5.057, 2.26, 5.906], [9.622, 5.495, 6.285], [9.341, 2.146, 10.695], [6.239, 2.73, 10.568], [3.342, 8.028, 7.533], [1.396, 0.926, 5.178], [5.08, 5.308, 6.473], [1.724, 8.99, 12.588], [6.882, 8.083, 11.548], [7.493, 1.018, 7.569], [2.187, 10.542, 12.575], [10.522, 4.261, 15.95], [1.676, 6.366, 6.073], [3.642, 4.272, 10.492], [8.51, 9.977, 15.622], [9.845, 2.918, 9.371], [4.261, 6.503, 5.675], [3.578, 9.32, 9.617], [10.032, 5.281, 13.37], [0.707, 5.04, 6.422], [9.497, 9.394, 10.947], [0.707, 1.94, 7.45], [2.574, 2.624, 12.387], [5.08, 1.998, 7.519], [8.14, 10.317, 18.411], [9.794, 4.836, 22.296], [9.837, 10.366, 20.219], [8.159, 7.67, 17.924], [4.543, 2.249, 23.401], [8.043, 2.25, 23.403], [8.225, 6.554, 15.79], [6.292, 6.198, 23.776], [2.691, 9.047, 18.453], [2.852, 10.359, 20.106], [6.377, 5.076, 20.125], [1.133, 5.063, 18.344], [9.865, 9.085, 18.572], [1.039, 8.972, 22.02], [9.795, 3.394, 23.825], [4.542, 8.972, 22.016], [4.576, 4.988, 18.201], [3.944, 7.596, 17.647], [4.546, 6.25, 21.817], [6.188, 7.603, 19.533], [1.362, 6.266, 15.637], [8.037, 8.97, 22.018], [9.787, 10.084, 22.303], [8.04, 6.252, 21.817], [9.788, 0.95, 23.775], [2.845, 5.092, 20.128], [1.049, 6.457, 19.731], [6.29, 10.088, 22.306], [8.047, 3.721, 22.009], [2.792, 3.391, 23.819], [1.059, 1.308, 19.71], [4.665, 10.224, 18.117], [4.513, 1.192, 19.675], [9.65, 5.116, 20.08], [1.043, 6.252, 21.816], [6.295, 4.838, 22.294], [6.291, 0.953, 23.782], [1.039, 7.495, 23.406], [1.13, 2.337, 17.82], [4.541, 7.496, 23.406], [6.945, 9.628, 16.261], [9.786, 8.64, 23.83], [5.673, 1.554, 14.504], [6.187, 3.698, 18.562], [9.696, 7.636, 19.996], [8.053, 6.433, 19.776], [1.041, 2.248, 23.399], [2.79, 6.196, 23.772], [4.545, 3.72, 22.007], [2.791, 0.949, 23.772], [1.038, 1.001, 21.816], [6.278, 10.342, 20.116], [8.085, 1.333, 19.743], [8.037, 7.496, 23.407], [2.429, 4.219, 16.282], [2.809, 3.827, 18.224], [2.79, 10.083, 22.3], [3.231, 7.551, 15.606], [4.43, 6.443, 19.587], [9.84, 2.363, 19.835], [6.211, 2.374, 20.05], [2.814, 2.39, 19.801], [4.638, 2.444, 17.974], [4.548, 1.001, 21.818], [2.79, 8.639, 23.828], [6.443, 9.244, 18.38], [7.864, 2.676, 18.13], [8.038, 1.002, 21.819], [1.043, 3.721, 22.005], [6.288, 8.642, 23.834], [2.794, 4.835, 22.294], [9.791, 6.198, 23.774], [6.293, 3.396, 23.82], [4.656, 6.4, 15.145], [8.547, 8.958, 14.362], [2.844, 1.268, 14.837], [8.101, 6.516, 17.11], [7.914, 5.365, 17.885], [0.947, 0.663, 16.15], [0.971, 10.366, 18.306], [4.514, 0.268, 15.82], [7.455, 3.462, 13.789], [1.572, 8.311, 14.049], [9.516, 3.096, 14.372], [9.835, 9.372, 16.47], [8.974, 1.042, 15.475], [9.841, 3.8, 18.153], [4.547, 8.93, 14.812], [2.823, 7.624, 19.978], [1.297, 4.912, 15.976], [2.566, 9.593, 16.462], [10.073, 7.249, 14.556], [6.375, 7.688, 14.771]]}, "notes_on_the_results": {"known_limit": "Where our DFT code holds a lanthanide's 4f shell in the core, it uses pslibrary's PAW files with an added f projector. That projector was set by agreement with VASP, so a repeat in VASP isn't wholly independent. "}, "run_times": ["melt and quench of 2 cells with the learned potential PET-MAD, 64 runs (164 atoms): 3,274 to 5,510 s each on 4 vCPUs (AMD EPYC).", "r²SCAN relaxation in our DFT code, 128 runs (164 atoms): 138 to 979 s each on 16 vCPUs (AMD EPYC, Intel Xeon).", "HSE06 single point in our DFT code, 4 runs (164 atoms): 504 to 807 s each on 16 vCPUs (AMD EPYC)."]}